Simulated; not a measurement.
{"formula": "Rb2ZnH4", "space_group": "Pnma", "property": "Seebeck coefficient against doping and temperature", "of": {"carriers": "holes"}, "method": {"name": "Boltzmann equation at a constant relaxation time, on HSE06's bands with spin–orbit coupling, as our own script fitted them to its levels and r²SCAN's", "program": "The DFT code and BoltzTraP2 26.3.1", "known_error": "In our only tests with gaps over 1 eV in r²SCAN, on three oxides and TiCoSb, whose gaps reach 2.2 eV, it fell short of all 14 measured coefficients, typically by a third. Our checks add no k-points between the lines that a note describes, so a value can occasionally be off by several times what they show, above all where many bands cross near an edge, as in a supercell."}, "notes": ["Each mass is that of one parabolic band with as many holes and the same conductivity or Seebeck coefficient.", "The values without an axis are for grains of all orientations side by side.", "While one sign of carrier conducts, the coefficient depends on how the relaxation time changes with energy, and not on its length. The second set of values has scattering in proportion to the density of states, which in doped crystals missed measurements by more, nearly always falling short, and sometimes had the wrong sign.", "The highest power factor is sought among the dopings of 10¹⁷ to 10²¹ per cm³ that give the coefficient the carriers' own sign, and leave the Fermi level within 0.5 eV of the gap.", "Doping only moves the Fermi level in the static crystal's bands, which is crude at 10²¹ per cm³. Phonon drag and polarons are left out, and whether the crystal can be so doped or so heated isn't calculated.", "The remaining notes are on the crystal's structure and ground state.", "The gap in r²SCAN is typically 20 to 30% too narrow, by our tests."], "values": {"net_doping_per_cm3": [1e+18, 1e+19, 1e+20, 1e+21], "seebeck_coefficient_microvolt_per_K": {"300 K": [673, 474, 278, 96], "600 K": [740, 542, 344, 150], "900 K": [779, 581, 382, 186]}, "seebeck_coefficient_with_scattering_by_density_of_states_microvolt_per_K": {"300 K": [635, 437, 241, 61], "600 K": [704, 506, 308, 114], "900 K": [745, 547, 348, 152]}, "seebeck_coefficient_by_axis_microvolt_per_K": {"a": {"300 K": [670, 472, 275, 89], "600 K": [728, 530, 331, 133], "900 K": [760, 562, 363, 164]}, "b": {"300 K": [647, 448, 251, 73], "600 K": [740, 542, 345, 167], "900 K": [806, 607, 410, 223]}, "c": {"300 K": [721, 523, 325, 135], "600 K": [778, 579, 381, 181], "900 K": [804, 606, 407, 207]}}, "conductivity_over_relaxation_time_1e18_per_ohm_m_s": {"300 K": [0.011, 0.11, 1.1, 8.8], "600 K": [0.0078, 0.078, 0.76, 6.5], "900 K": [0.0055, 0.055, 0.55, 4.8]}, "conductivity_over_relaxation_time_by_axis_1e18_per_ohm_m_s": {"a": {"300 K": [0.022, 0.22, 2.1, 17], "600 K": [0.014, 0.14, 1.4, 12], "900 K": [0.0096, 0.095, 0.94, 8.0]}, "b": {"300 K": [0.0067, 0.067, 0.64, 4.1], "600 K": [0.0041, 0.041, 0.4, 3.2], "900 K": [0.0031, 0.031, 0.31, 2.8]}, "c": {"300 K": [0.0048, 0.048, 0.49, 5.4], "600 K": [0.0048, 0.048, 0.48, 4.7], "900 K": [0.004, 0.04, 0.39, 3.7]}}, "fermi_level_below_the_valence_band_top_eV": {"300 K": [-0.15, -0.09, -0.02, 0.06], "600 K": [-0.35, -0.23, -0.11, 0.03], "900 K": [-0.57, -0.39, -0.21, -0.02]}, "conductivity_mass_in_electron_masses": {"300 K": [2.5, 2.5, 2.6, 3.2], "600 K": [3.6, 3.6, 3.7, 4.3], "900 K": [5.1, 5.1, 5.2, 5.9]}, "seebeck_mass_in_electron_masses": {"300 K": [4.0, 4.0, 3.9, 3.4], "600 K": [3.4, 3.4, 3.4, 3.0], "900 K": [3.0, 3.0, 3.0, 2.8]}, "highest_power_factor_over_relaxation_time_1e10_W_per_m_K2_s": {"300 K": 11, "600 K": 15, "900 K": 17}, "doping_at_that_power_factor_per_cm3": {"300 K": 4e+20, "600 K": 6e+20, "900 K": 9e+20}, "seebeck_coefficient_at_that_power_factor_microvolt_per_K": {"300 K": 173, "600 K": 188, "900 K": 193}, "gap_of_these_bands_eV": 5.18}, "structure": {"cell": {"a": 8.142, "b": 5.997, "c": 10.55}, "sites": [["Rb", "4c", 0.0172, 0.25, 0.185], ["Rb", "4c", 0.3407, 0.25, 0.9045], ["Zn", "4c", 0.2578, 0.25, 0.5825], ["H", "4c", 0.1949, 0.25, 0.4337], ["H", "4c", 0.459, 0.25, 0.5937], ["H", "8d", 0.1835, 0.0261, 0.652]], "relaxed_in": "r²SCAN", "starting_structure": "a calculated one from the Materials Project"}, "ground_state": {"method": "r²SCAN", "program": "dft", "energy_above_hull_meV_per_atom": 0, "magnetic_order": "none"}, "notes_on_the_results": {"notes": ["The bands are r²SCAN's, corrected by a fit to HSE06's own levels at 36 k-points. Near the edges the fit misses a point that is left out of it by about 2 meV, on average.", "The bands have a gap of 5.18 eV, against a gap of 4.58 eV in r²SCAN with spin–orbit coupling.", "Within 0.3 eV of their top, the valence bands have maxima at a point near k = (0, 0.18, 0.03) (2 valleys), at a point near k = (0, 0, 0.28) (2 valleys, 0.18 eV lower), at the zone-boundary point k = (0, 0, 0.5) (one valley, 0.21 eV lower) and at the zone-boundary point k = (0.5, 0.5, 0.5) (one valley, shared by 2 bands, 0.28 eV lower). Here k is in the reciprocal axes of the conventional cell. Valleys with a barrier of under 15 meV between them count as one. Where two bands cross, the interpolation can make the crossing look like a valley.", "The sums count the calculated bands' states within 1.2 eV of the band edges, with BoltzTraP2's limit on the Fermi function's argument (fd._FD_XMAX) set to 60. For the second set, our script finds the mean squared velocity at each energy in bins of 0.005 meV, on up to eight randomly shifted k-meshes.", "BoltzTraP2 interpolated the bands from 1,032 k-points that symmetry leaves distinct, and misses further points near the edges by about 2 meV. The crystal's lattice planes lie up to 10.5 Å apart, so each k-point near a band edge was put on a line of 16 across the zone, at right angles to those planes. As a check, the sums were repeated with lines of half as many, and with a Fourier series that is smoother from one line to the next, each time with other random shifts. That changes the given tables of Seebeck coefficients and conductivities by 4% or less, with a coefficient's size taken as at least 86 μV/K and at most 500."]}, "run_times": {"this_property": ["r²SCAN+SOC single point with band energies, 10 runs (28 atoms, 24 k-points): from 22 s (bands at 6 k-points) to 85 s (bands at 73 k-points) on 16 vCPUs (Intel Xeon), summing to 8.6 min.", "Gaussian-process model of a hybrid's correction to the bands, 3 runs: 1 to 2 s each on 4 vCPUs (AMD EPYC), summing to 5 s.", "HSE06+SOC single point with band energies, 3 runs (28 atoms, 12 k-points, light settings): from 2.1 min (bands at 9 k-points) to 3.6 min (bands at 12 k-points) on 32 vCPUs (Intel Xeon), summing to 8.0 min.", "r²SCAN+SOC single point with band energies, 8 runs (28 atoms, 24 k-points): from 70 s (bands at 93 k-points) to 3.9 min (bands at 94 k-points) on 16 vCPUs (Intel Xeon), summing to 19 min.", "BoltzTraP2, band interpolation and Boltzmann transport, 3 runs (28 atoms, 20 bands): from 41 s to 52 s (both of those: 1,032 irreducible k-points) on 4 vCPUs (AMD EPYC), summing to 2.3 min.", "BoltzTraP2, band interpolation and search for valleys (28 atoms, 20 bands, 291 irreducible k-points): 11 s on 4 vCPUs (AMD EPYC).", "Together these used 12 vCPU-hours."]}}